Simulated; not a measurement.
{"formula": "In2GeS", "space_group": "I-42d", "property": "shifts of the vibrations at Γ with pressure", "method": {"name": "harmonic modes at Γ, from force constants by displacements in r²SCAN+rVV10, in cells with 1% less and more volume, with the shape and atoms relaxed", "program": "The DFT code, with our own scripts for the modes and their slopes", "known_error": "In our tests on 14 insulators without moments, half of 62 measured slopes, all under 10 cm⁻¹ per GPa, were met within 0.4, and nine in ten within 1.1."}, "notes": ["A Grüneisen parameter is −d ln ν/d ln V, and a slope is that times the frequency over the bulk modulus, both at zero pressure and 0 K.", "Under 50 cm⁻¹ neither a Grüneisen parameter nor a slope counts as a value, since a small error in the forces can change them much.", "In our tests, two codes' Grüneisen parameters differed by up to 0.15 for lines above 170 cm⁻¹, and mostly by up to 0.4 for those from 90 to 150, and none under 90 was compared. For a line near 90 cm⁻¹ that pressure softens fast, they were −5.9 and −4.4.", "Polar modes are taken at their transverse frequencies."], "caution": "The crystal's structure or ground state is in some doubt; see the notes after the results.", "values": {"highest_mode_slope_cm-1_per_GPa": 7.0, "highest_mode_gruneisen_parameter": 1.53, "least_gruneisen_parameter_of_modes_from_50_cm-1": -0.3, "modes": [{"frequency_cm-1": 50, "symmetry": "E", "allowed_in": "Raman and infrared", "gruneisen_parameter": null, "slope_cm-1_per_GPa": null, "kinetic_energy_and_motion": "In 76%, Ge 20%"}, {"frequency_cm-1": 61, "symmetry": "E", "allowed_in": "Raman and infrared", "gruneisen_parameter": -0.3, "slope_cm-1_per_GPa": -0.3, "kinetic_energy_and_motion": "In 83%"}, {"frequency_cm-1": 76, "symmetry": "B2", "allowed_in": "Raman and infrared", "gruneisen_parameter": -0.1, "slope_cm-1_per_GPa": -0.1, "kinetic_energy_and_motion": "In 80%, Ge 15%"}, {"frequency_cm-1": 79, "symmetry": "B1", "allowed_in": "Raman", "gruneisen_parameter": 0.0, "slope_cm-1_per_GPa": 0.0, "kinetic_energy_and_motion": "In 79%, Ge 19%"}, {"frequency_cm-1": 137, "symmetry": "A2", "allowed_in": "neither Raman nor infrared", "gruneisen_parameter": 1.3, "slope_cm-1_per_GPa": 3.3, "kinetic_energy_and_motion": "In 100%"}, {"frequency_cm-1": 141, "symmetry": "A1", "allowed_in": "Raman", "gruneisen_parameter": 1.2, "slope_cm-1_per_GPa": 3.2, "kinetic_energy_and_motion": "In 100%"}, {"frequency_cm-1": 173, "symmetry": "A2", "allowed_in": "neither Raman nor infrared", "gruneisen_parameter": 1.05, "slope_cm-1_per_GPa": 3.3, "kinetic_energy_and_motion": "In 100%"}, {"frequency_cm-1": 205, "symmetry": "E", "allowed_in": "Raman and infrared", "gruneisen_parameter": 1.34, "slope_cm-1_per_GPa": 5.0, "kinetic_energy_and_motion": "Ge 71%, S 19%; stretches In–Ge"}, {"frequency_cm-1": 213, "symmetry": "B2", "allowed_in": "Raman and infrared", "gruneisen_parameter": 2.24, "slope_cm-1_per_GPa": 8.7, "kinetic_energy_and_motion": "S 86%; stretches In–S"}, {"frequency_cm-1": 220, "symmetry": "B1", "allowed_in": "Raman", "gruneisen_parameter": 1.43, "slope_cm-1_per_GPa": 5.8, "kinetic_energy_and_motion": "Ge 52%, S 42%; stretches In–Ge"}, {"frequency_cm-1": 229, "symmetry": "E", "allowed_in": "Raman and infrared", "gruneisen_parameter": 1.53, "slope_cm-1_per_GPa": 6.4, "kinetic_energy_and_motion": "S 56%, In 27%, Ge 17%; stretches In–S"}, {"frequency_cm-1": 230, "symmetry": "B1", "allowed_in": "Raman", "gruneisen_parameter": 1.85, "slope_cm-1_per_GPa": 7.8, "kinetic_energy_and_motion": "S 55%, Ge 30%; stretches In–S"}, {"frequency_cm-1": 234, "symmetry": "E", "allowed_in": "Raman and infrared", "gruneisen_parameter": 1.83, "slope_cm-1_per_GPa": 7.9, "kinetic_energy_and_motion": "S 68%, Ge 16%, In 16%; stretches In–S"}, {"frequency_cm-1": 248, "symmetry": "B2", "allowed_in": "Raman and infrared", "gruneisen_parameter": 1.14, "slope_cm-1_per_GPa": 5.2, "kinetic_energy_and_motion": "Ge 63%, In 37%; stretches In–Ge"}, {"frequency_cm-1": 250, "symmetry": "E", "allowed_in": "Raman and infrared", "gruneisen_parameter": 1.53, "slope_cm-1_per_GPa": 7.0, "kinetic_energy_and_motion": "S 40%, Ge 40%, In 20%; stretches In–Ge and In–S"}], "bulk_modulus_GPa": 54, "percent_change_of_axes_for_1_percent_of_volume": {"a": 0.35, "c": 0.29}}, "structure": {"cell": {"a": 5.979, "c": 12.264}, "sites": [["In", "8d", 0.2425, 0.25, 0.125], ["Ge", "4a", 0, 0, 0], ["S", "4b", 0, 0, 0.5]], "relaxed_in": "r²SCAN+rVV10", "starting_structure": "a calculated one from the Alexandria database"}, "ground_state": {"method": "r²SCAN+rVV10", "program": "dft", "energy_above_hull_meV_per_atom": 33, "magnetic_order": "none"}, "notes_on_the_results": {"notes": ["A separate calculation of its harmonic spectrum, by frozen waves, found no imaginary mode at its own wavevectors.", "The remaining notes are on the crystal's structure and ground state.", "In r²SCAN+rVV10, a gap as narrow as this crystal's is often half the real one, or less."]}, "run_times": {"this_property": ["r²SCAN+rVV10 relaxation in a fixed cell, 5 runs (8 atoms, 200 k-points): from 7 s (1 step) to 9 s (3 steps) on 16 vCPUs (AMD EPYC), summing to 40 s.", "r²SCAN+rVV10 finite-difference Γ-point phonons with their ground state, 4 runs (8 atoms): from 47 s (200 k-points) to 3.9 min (800 k-points) on 16 vCPUs, summing to 9.1 min.", "Together these used 2.6 vCPU-hours."]}}